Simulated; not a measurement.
{"formula": "Pr2MoO6", "space_group": "I4_1/acd", "property": "relaxed structure and formation energy", "method": {"name": "r²SCAN", "program": "our DFT code", "known_error": "On compounds of trivalent lanthanides with 4f in the core in our tests, it missed measured volumes by 1.5% and five formation enthalpies by 0.1 eV per atom on average. Its competing phases and elements may have used any of our builds. Put on one zero, their energies agreed within 0.13 meV per atom in nine of ten, but about one magnetic run in fifty ended in another state."}, "notes": ["A learned potential took the relaxation's first steps, and DFT finished it. No distortion of lower symmetry was looked for, except any that an order of spins or orbitals brings, so the crystal may be unstable against one.", "The hull is built from a list of measured and predicted phases of these elements, in the same method. Most of those were relaxed by a learned potential and then loosely by DFT, which in a few left the potential's cell as it was.", "A label such as O1 counts that element's sites, in the structure's order.", "The formation energy is relative to double hcp Pr, bcc Mo and O₂ molecules.", "Pr is calculated as trivalent, with its 4f electrons held in the core, so their moment and levels are left out. Its PAW file is pslibrary's, regenerated with an added f projector that was set by agreement with VASP.", "Holding 4f in the core leaves false steps in formation energy from one lanthanide to the next. In our tests against measurement, and relative to La₂O₃, the sesquioxides in plain r²SCAN are bound too weakly by 0.4 eV for each Pr, 0.25 for Nd and 0.1 for Sm, and too strongly by up to 0.1 for Tb to Er and 0.2 for Tm. Gd's and Lu's, with 4f in the valence, are 0.15 and 0.2 too weak on that scale. The steps are smaller in alloys. The energy above the hull mostly cancels these steps. A frozen 4f shell overstates the lanthanides' contraction. In our r²SCAN tests against measured cells, insulators' volumes were typically 2% too large with Pr or Nd and 1 to 2% too small with Dy to Tm, against 0.5% too large with Y, La or Lu. Pr's filled 4f level can really lie above the anions' bands, and narrow the gap greatly. Pr₂O₃'s measured optical gap is 3.9 eV (quoted by Boust et al., arXiv:2110.00400), while in our test HSE06 gave 5.3 with Pr's 4f shell frozen.", "The gap in r²SCAN is usually too narrow, unless a real 4f level lies inside it."], "values": {"formation_energy_eV_per_atom": -3.096, "energy_above_hull_meV_per_atom": 0, "band_gap_eV": 2.94, "gap_is_direct": false, "least_direct_gap_eV": 3.06, "density_g_per_cm3": 5.97, "volume_Å3_per_atom": 14.64, "magnetic_order_without_4f_moments": "none", "dimensions_of_bonding": 3, "is_polar": false, "nearest_neighbours_Å": {"Mo–O": 1.78, "Pr–O": 2.35}, "neighbours": {"Pr": "8 O at 2.35 to 2.70 Å", "Mo": "4 O at 1.78 Å [MoO₄ tetrahedron, angles 101 to 114°]", "O1": "4 Pr (2 at 2.35 and 2 at 2.39 Å)", "O2": "1 Mo at 1.78 Å and 2 Pr at 2.68 and 2.70 Å"}, "shortest_distances_of_other_pairs_Å": {"Pr–Pr": 3.77, "Pr–Mo": 3.99}, "lowest_mixture_of_other_formulas": [{"formula": "Pr6MoO12", "space_group": "R-3", "share_of_atoms": 0.528, "formation_energy_eV_per_atom": -3.32, "structure_is_from": "Alexandria"}, {"formula": "Pr2Mo3O12", "space_group": "C2/c", "share_of_atoms": 0.472, "formation_energy_eV_per_atom": -2.698, "structure_is_from": "the Materials Project"}], "energy_above_that_mixture_meV_per_atom": -69}, "measured": ["Measured at 295 K, in space group I-4c2: a = 5.696 Å and c = 31.680 Å (Voronkova et al., Acta Crystallographica B, 2020; COD 2108612). The relaxed volume is 2.5% larger. The relaxed crystal is more symmetric than the measured one: its cell's shape differs by strains of up to 0.2%, and its atoms are displaced by up to 0.07 Å.", "Measured on Pr2MoO6 (I-4c2): volume 14.28 Å³/atom (295 K, diffraction)."], "structure": {"origin_choice": 2, "cell": {"a": 5.75, "c": 31.882}, "sites": [["Pr", "16d", 0, 0.25, 0.0383], ["Mo", "8a", 0, 0.25, 0.375], ["O", "16e", 0.2441, 0, 0.25], ["O", "32g", 0.1674, 0.0799, 0.8394]], "relaxed_in": "r²SCAN", "before_relaxation": {"source": "a measured one from the Crystallography Open Database", "space_group": "I-4c2", "cell": {"a": 5.696, "c": 31.68}, "sites": [["Pr", "8f", 0, 0, 0.1632], ["Pr", "8g", 0, 0.5, 0.087], ["Mo", "4b", 0, 0, 0], ["Mo", "4c", 0, 0.5, 0.25], ["O", "16i", 0.16, 0.176, 0.0348], ["O", "16i", 0.168, 0.3247, 0.2138], ["O", "16i", 0.24, 0.243, 0.6268]]}}, "notes_on_the_results": {"notes": ["The crystal's relaxation began in space group I-4c2 with 36 atoms in the primitive cell, and ended within 0.03 Å of the higher symmetry of space group I4_1/acd.", "Through its 8 O, Pr shares edges with 8 Pr, and corners with 4 Mo. Through its 4 O, Mo shares corners with 8 Pr.", "Another structure of this formula, one from the Materials Project in space group C2/c, is level with the crystal, and its volume is about 2% smaller.", "The relaxed crystal is itself among the listed phases, one built by analogy with a form of Nd₂MoO₆.", "No moments survive from a start with parallel spins.", "The band gap is indirect, from a point near k = (0.47, 0, 1) to Γ. The least direct gap lies at Γ. Here k is in the reciprocal axes of the conventional cell."]}, "run_times": {"relaxation_and_ground_state": ["The learned potential PET-OMat, first guess at the structure, which DFT may not use (36 atoms): 9 s on 4 vCPUs (AMD EPYC).", "Our DFT code, r²SCAN single point (36 atoms, 25 k-points, spin-polarised): 57 s on 4 vCPUs (AMD EPYC).", "Our DFT code, r²SCAN single point (36 atoms, 100 k-points): 15 s on 16 vCPUs (AMD EPYC).", "Our DFT code, r²SCAN relaxation (36 atoms, 25 k-points, 8 steps): 28 s on 16 vCPUs (AMD EPYC).", "Our DFT code, r²SCAN single point with band energies, 2 runs (36 atoms, 25 k-points): 13 s (bands at 17 k-points) and 18 s (bands at 26 k-points) on 16 vCPUs (AMD EPYC).", "Together these used 24 vCPU-minutes."]}}